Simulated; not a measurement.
{"reaction": "S(OiPr)2 → S(OH)(OiPr) + propene", "what": "Loss of an alkene from OiPr in diisopropoxosulfur, in the gas", "ligands": {"OiPr": "isopropoxo", "OH": "hydroxo"}, "about": "Each species is calculated as one uncharged molecule in vacuum, in its lowest form found, whatever its form in a real solid, liquid or vapour. Molecules are chosen to fill series, and some have never been made.", "series": ["Loss of an alkene from OiPr in M(OiPr)2, in the gas", "Loss of an alkene from X in SX2, in the gas"], "method": {"program": "The DFT code, in Gaussian basis sets, with all electrons and scalar relativity (X2C).", "structures": "Shapes, conformers and spins were searched with the learned potential OrbMol-v2. The lowest few of each spin were then relaxed in PBE0-D3(BJ), which also gave the harmonic vibrations. That used x2c-TZVPPall on C and H, and the energies' basis on other atoms.", "energies": "Single points on those structures, each with a search for lower electronic states, in x2c-TZVPPall (quadruple zeta from K on) with added diffuse functions, and with no counterpoise correction. Open shells are unrestricted, and so is a singlet where that lowers it. Each species has the spin that is lowest in ωB97M-V, which is the main method. ωB97M(2) is a double hybrid.", "CCSD(T)": "On restricted Hartree–Fock orbitals, in x2c-TZVPPall, plus MP2's change on going to x2c-QZVPPall with added diffuse functions. Hf to Hg instead have cc-pwCVTZ-PP and cc-pwCVQZ-PP, with core potentials. The valence is correlated, with any shells just under it, and the rest is frozen. It isn't extrapolated to a complete basis.", "thermal_terms": "An ideal gas at 1 bar, of rigid rotors with PBE0-D3(BJ)'s unscaled harmonic vibrations. The entropy of modes under about 100 cm⁻¹ is damped by Grimme's formula. Only one conformer counts, so entropies and free energies of floppy molecules are rough. All the methods share these terms, and the spin–orbit shift.", "charges_and_bond_orders": "Intrinsic charges and spin populations come from the DFT code's own form of intrinsic atomic orbitals, and bond orders are Wiberg–Mayer indices in similar orbitals.", "spin_orbit_coupling": "Only degenerate radicals' first-order lowering is counted, from their PBE0 orbitals, or for a free atom from the DFT code's built-in PBE atom."}, "check_against_measurements": "This kind of step is unchecked, as the check had no such case. On 16 measured enthalpies of reductive elimination (of H2, CH4, SiH4 or a halogen, mostly from groups 13 and 14), ωB97M-V is off by a mean of 11 kJ/mol (3.7%), and passes the marks that were set beforehand.", "check_of_the_search": "Of 139 random reactions that were searched again, with 2.5 times the effort and other random starts, 0 of 263 species and 2 of 32 saddles came out over 4 kJ/mol lower. The largest fall in a barrier was 41 kJ/mol (13%). The reaction enthalpies moved by a mean of 0.1 kJ/mol (0.04%). That leaves out 1 whose repeat hadn't ended.", "products_less_reactants": {"enthalpy_at_298_K_kJ_per_mol": {"ωB97M-V": 76.6, "PBE0-D3(BJ)": 83.7, "r²SCAN-D4": 81.0, "ωB97M(2)": 80.6, "CCSD(T)": 75.6}, "agreement": "The 5 values agree on its sign. They span 8 kJ/mol, or 11% of ωB97M-V's.", "its_parts_kJ_per_mol": {"ωB97M-V electronic energy": 86.0, "spin–orbit shift": 0.0, "PBE0-D3(BJ) zero-point energy": -11.7, "heating to 298 K": 2.3}, "PBE0-D3(BJ)_entropy_at_298_K_J_per_mol_K": 189, "ωB97M-V_Gibbs_energy_at_1_bar_kJ_per_mol": {"298 K": 20, "500 K": -20, "700 K": -59}, "D3(BJ)_dispersion's_part_of_PBE0's_value_kJ_per_mol": 12.8}, "barrier": {"path": "One step, in the reactant's spin, in which a hydrogen moves from the alkyl group's second carbon to the ligand's donor atom, whose bond to that group breaks. No other mechanism was searched, and one may be faster.", "search": "It's the lowest found in 40 tries with the learned potential OrbMol-v2, refined in PBE0-D3(BJ). It was followed downhill to both sides in PBE0-D3(BJ) too.", "check_against_measurements": "This kind of step is unchecked, as the check had no such case. A check on 9 measured activation energies (of β-hydride elimination from alkyls of B, Al and Ga, and of the decay of SiH4, Si2H6 and GeH4) missed its marks, as only 5 gave a saddle in PBE0. With ωB97M-V added for such saddles, 9 of the same cases give one, and ωB97M-V is off by a mean of 10 kJ/mol (6.3%), and most on Si2H6, whose saddle lies under its products. Its changes between like molecules are 83% off, and too few are clear for a verdict.", "from_the_separate_reactants_to_the_saddle_without_tunnelling": {"enthalpy_at_298_K_kJ_per_mol": {"ωB97M-V": 236.2, "PBE0-D3(BJ)": 210.2, "r²SCAN-D4": 181.4, "ωB97M(2)": 236.0, "CCSD(T)": 228.9}, "agreement": "The 5 values agree on its sign. They span 55 kJ/mol, or 23% of ωB97M-V's.", "its_parts_kJ_per_mol": {"ωB97M-V electronic energy": 257.3, "spin–orbit shift": 0.0, "PBE0-D3(BJ) zero-point energy": -22.7, "heating to 298 K": 1.6}, "PBE0-D3(BJ)_entropy_at_298_K_J_per_mol_K": 20, "ωB97M-V_Gibbs_energy_at_1_bar_kJ_per_mol": {"298 K": 230, "500 K": 227, "700 K": 224}, "D3(BJ)_dispersion's_part_of_PBE0's_value_kJ_per_mol": 1.2}, "saddle_in_PBE0-D3(BJ)": {"imaginary_wavenumber_cm⁻¹": 1023, "breaking": [{"bond": "C–H", "length_Å": 1.256, "order": 0.52}, {"bond": "O–C", "length_Å": 2.304, "order": 0.28}], "forming": [{"bond": "O–H", "length_Å": 1.399, "order": 0.29}], "moving_hydrogen's_intrinsic_charge_e": 0.29, "centre's_intrinsic_charge_e": 0.7, "atoms_Å": "S 0.000 0.000 0.000; C -1.189 2.135 -2.997; C -0.442 0.970 -2.391; C 0.902 0.731 -3.041; O -0.276 1.279 -0.993; H -0.609 3.054 -2.886; H -1.363 1.964 -4.061; H -2.151 2.277 -2.503; H -1.055 0.065 -2.466; H 1.516 1.632 -2.978; H 1.427 -0.085 -2.541; H 0.779 0.466 -4.093; C -3.727 -1.313 -0.198; C -3.623 -0.363 0.826; C -3.781 1.088 0.627; O -1.404 -0.620 0.260; H -3.931 -2.342 0.083; H -2.483 -1.255 -0.365; H -4.174 -0.989 -1.135; H -3.442 -0.707 1.838; H -4.744 1.406 1.047; H -3.003 1.646 1.149; H -3.767 1.354 -0.429"}}, "rates": {"method": "Transition-state theory for this one path, with no tunnelling or recrossing. It's capped where the step or its reverse would outrun the collisions of hard spheres 5 Å across. It's the forward rate alone, in the high-pressure limit, so a small molecule at a reactor's pressure can be far slower, and a surface far faster. The rates aren't checked against measurements, and an error of 10 kJ/mol changes one 8-fold at 300 °C. The methods share their entropies, whose error can be tenfold too, and isn't in the spread.", "200 °C": {"log10_of_the_rate_per_s": {"ωB97M-V": -12.1, "PBE0-D3(BJ)": -9.3, "r²SCAN-D4": -6.1, "ωB97M(2)": -12.1, "CCSD(T)": -11.3}, "spread_across_methods_in_powers_of_ten": 6.0, "in_ωB97M-V": {"set_by": "the saddle", "ΔH_kJ_per_mol": 237, "log10_of_the_prefactor_of_exp(−ΔH/RT)_per_s": 14.0}}, "300 °C": {"log10_of_the_rate_per_s": {"ωB97M-V": -7.5, "PBE0-D3(BJ)": -5.2, "r²SCAN-D4": -2.5, "ωB97M(2)": -7.5, "CCSD(T)": -6.9}, "spread_across_methods_in_powers_of_ten": 5.0, "in_ωB97M-V": {"set_by": "the saddle", "ΔH_kJ_per_mol": 237, "log10_of_the_prefactor_of_exp(−ΔH/RT)_per_s": 14.1}}, "400 °C": {"log10_of_the_rate_per_s": {"ωB97M-V": -4.3, "PBE0-D3(BJ)": -2.3, "r²SCAN-D4": 0.0, "ωB97M(2)": -4.2, "CCSD(T)": -3.7}, "spread_across_methods_in_powers_of_ten": 4.2, "in_ωB97M-V": {"set_by": "the saddle", "ΔH_kJ_per_mol": 237, "log10_of_the_prefactor_of_exp(−ΔH/RT)_per_s": 14.2}}}, "species": [{"species": "S(OiPr)2", "name": "diisopropoxosulfur", "formula": "C6H14O2S", "spin": "singlet", "starts_relaxed": {"by the learned potential": 32, "by DFT, until clearly higher": 3}, "in_PBE0-D3(BJ)": {"bonds_to_the_centre": [{"ligand": "OiPr", "count": 2, "distances_Å": {"S–O": 1.626}, "bond_order": 0.91, "relaxed_force_constant_N_per_m": 404, "ligand's_intrinsic_charge_e": -0.31}], "angles_degrees": {"O–S–O": [106]}, "centre's_charge_e": {"intrinsic": 0.61, "Bader": 1.14}, "dipole_moment_D": 1.3, "highest_filled_level_eV": -6.16, "orbital_gap_eV": 6.02, "zero_point_energy_kJ_per_mol": 520.1, "entropy_at_298_K_J_per_mol_K": 438, "strongest_harmonic_infrared_bands_[cm⁻¹,km/mol]": [[874, 156], [950, 178], [1139, 131], [3054, 57], [3137, 107]], "atoms_Å": "S 0.000 0.000 0.000; C -1.165 0.361 -3.077; C -0.147 1.195 -2.332; C -0.097 2.627 -2.807; O -0.473 1.252 -0.923; H -2.162 0.789 -2.959; H -0.922 0.339 -4.141; H -1.180 -0.662 -2.702; H 0.843 0.733 -2.416; H -1.072 3.102 -2.687; H 0.638 3.199 -2.241; H 0.173 2.662 -3.864; C -2.861 -2.397 0.928; C -2.295 -1.005 0.780; C -3.301 -0.014 0.239; O -1.169 -1.124 -0.120; H -3.704 -2.387 1.620; H -2.106 -3.085 1.308; H -3.214 -2.768 -0.036; H -1.906 -0.650 1.740; H -4.156 0.057 0.914; H -2.857 0.976 0.137; H -3.660 -0.336 -0.740"}}, {"species": "S(OH)(OiPr)", "name": "hydroxo(isopropoxo)sulfur", "formula": "C3H8O2S", "spin": "singlet", "starts_relaxed": {"by the learned potential": 32, "by DFT, until clearly higher": 3}, "in_PBE0-D3(BJ)": {"bonds_to_the_centre": [{"ligand": "OH", "count": 1, "distances_Å": {"S–O": 1.643}, "bond_order": 0.9, "relaxed_force_constant_N_per_m": 401, "ligand's_intrinsic_charge_e": -0.32}, {"ligand": "OiPr", "count": 1, "distances_Å": {"S–O": 1.62}, "bond_order": 0.93, "relaxed_force_constant_N_per_m": 425, "ligand's_intrinsic_charge_e": -0.3}], "angles_degrees": {"O–S–O": [103]}, "centre's_charge_e": {"intrinsic": 0.62, "Bader": 1.13}, "dipole_moment_D": 1.21, "highest_filled_level_eV": -6.35, "orbital_gap_eV": 5.94, "zero_point_energy_kJ_per_mol": 299.1, "entropy_at_298_K_J_per_mol_K": 363, "strongest_harmonic_infrared_bands_[cm⁻¹,km/mol]": [[530, 86], [799, 151], [883, 60], [952, 105], [3814, 75]], "atoms_Å": "S 0.000 0.000 0.000; O -0.206 1.607 -0.274; H -0.625 1.997 0.500; C -0.944 -2.133 -2.238; C -1.672 -0.883 -1.805; C -3.170 -0.980 -1.963; O -1.437 -0.637 -0.394; H -1.097 -2.309 -3.305; H 0.128 -2.034 -2.061; H -1.315 -2.999 -1.687; H -1.295 -0.016 -2.356; H -3.655 -0.063 -1.630; H -3.426 -1.150 -3.010; H -3.560 -1.812 -1.373"}}, {"species": "propene", "name": "propene", "formula": "C3H6", "smiles": "C=CC", "spin": "singlet"}], "run_times": ["search over shapes, conformers and spins, with the learned potential OrbMol-v2, 3 runs (9 to 23 atoms): 18 to 76 s each on 4 vCPUs (AMD EPYC).", "PBE0-D3(BJ) relaxations and vibrations, in the DFT code (23 atoms): 154 s on 8 vCPUs (AMD EPYC).", "single points in four functionals, with PBE0's charges and bond orders, in the DFT code, 2 runs (23 atoms): 114 to 251 s each on 8 vCPUs (AMD EPYC).", "PBE0-D3(BJ) relaxations and vibrations, in the DFT code, 2 runs (9 to 14 atoms): 12 to 107 s each on 4 vCPUs (AMD EPYC).", "single points in four functionals, with PBE0's charges and bond orders, in the DFT code, 2 runs (9 to 14 atoms): 27 to 98 s each on 4 vCPUs (AMD EPYC).", "CCSD(T) in a triple-zeta basis, and MP2 in a quadruple-zeta one, in the DFT code, 2 runs (23 atoms): 385 to 692 s each on 32 vCPUs (AMD EPYC).", "CCSD(T) in a triple-zeta basis, and MP2 in a quadruple-zeta one, in the DFT code (14 atoms): 60 s on 16 vCPUs (AMD EPYC).", "CCSD(T) in a triple-zeta basis, and MP2 in a quadruple-zeta one, in the DFT code (9 atoms): 7 s on 8 vCPUs (AMD EPYC).", "search for the saddle point, with the learned potential OrbMol-v2 (23 atoms): 682 s on 4 vCPUs (AMD EPYC).", "PBE0-D3(BJ) saddle search and vibrations, in the DFT code (23 atoms): 390 s on 8 vCPUs (Intel Xeon)."]}